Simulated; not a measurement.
{"formula": "CaAgP", "space_group": "P-62m", "property": "point defect", "of": {"defect": "interstitial H"}, "method": {"name": "r²SCAN supercell at one k-point, searched from several starting structures in PBEsol, corrected for its size, and set against HSE06's band edges", "program": "VASP 6.6.1, with our DFT code for the band edges and the permittivity, and pydefect 0.10.1 for the correction", "known_error": "Hydrogen's levels were 0.07 eV from measured ones on average in eight semiconductors; formation energies were 0.5 eV off for Schottky and Frenkel pairs, nearly all in halides, and a like calculation of neutral oxygen vacancies was 0.8 eV off; those tests had no host whose gap r²SCAN closes."}, "notes": ["Charges from +1 to −1 were calculated, in a supercell of 54 atoms whose images lie 10.9 Å apart. There, at one mean-value k-point, away from Γ, VASP relaxed 13 defect structures with PBEsol, and then, with r²SCAN, the best at each charge that the defect held. A relaxation stops, often at its first step in the second functional, once it is predicted to gain under 4 meV more in the first or 8 meV in the second, and that gain is counted. One that runs out of steps may have up to 50 meV left. The size correction (after Kumagai and Oba) uses a static permittivity of 18 to 25 by axis, from our DFT code's perturbation theory with r²SCAN. That functional gives this crystal next to no gap, so the permittivity is a rough one, from a coarse k-mesh that avoids the points of high symmetry.", "H₂ is taken as no richer than at 1000 K and 1 bar, and all else is at 0 K."], "caution": "Some of these results are doubtful; see the notes after them.", "structure": {"cell": {"a": 7.031, "c": 4.184}, "sites": [["Ca", "3f", 0.4119, 0, 0], ["Ag", "3g", 0.7482, 0, 0.5], ["P", "1a", 0, 0, 0], ["P", "2d", "1/3", "2/3", 0.5]], "relaxed_in": "r²SCAN", "starting_structure": "a measured one from the Crystallography Open Database"}, "values": {"host_band_gap_eV": 0.15, "stable_charges": [1, 0], "transition_levels": [{"charges": "+1/0", "above_valence_band_eV": 0.15, "below_conduction_band_eV": 0.01, "kind": "shallow donor"}], "formation_energy_with_fermi_level_at_valence_band_top_eV": {"+1": 1.68, "0": 1.83, "-1": 2.0}, "formation_energy_with_fermi_level_in_mid_gap_eV": 1.76, "growth_for_these_energies": {"favours_the_defect": "most", "chemical_potentials_from_elements_at_0_K_eV": {"H": -0.71}, "in_equilibrium_with": ["H₂ gas at 1000 K and 1 bar"]}}, "ground_state": {"method": "r²SCAN", "program": "our DFT code", "energy_above_hull_meV_per_atom": 0, "magnetic_order": "none"}, "notes_on_the_results": {"notes": ["Aligned by the mean electrostatic potential, HSE06's valence-band top lies 0.21 eV below r²SCAN's, and its conduction-band bottom 0.06 eV below r²SCAN's, whose gap is 0.01 eV with the supercell's settings. Since its bands meet or nearly do, r²SCAN's edges needn't be the same states as HSE06's, so whatever rests on them is rough. Unless it is said below, a deep level stays put while those edges move, so its depth changes by that edge's shift.", "The level (+1/0) is shallow: no deeper state of its electron was found by a search that began in PBEsol, and a hydrogen-like model with a calculated band mass of 0.18 free-electron masses binds it by under 0.01 eV. No negative state was found to be stable in the gap (though the crossing (+1/−1) lies only 0.01 eV inside the conduction band).", "At a charge of +1, it has 1 P at 1.50 Å.", "At a charge of −1 it or the atoms near it can rearrange, but the best such structure that was found misses being stable by 0.02 eV where it comes nearest: it has 3 Ca at 2.08 to 2.37 Å and 2 Ag at 2.21 Å.", "Only its likeliest places were calculated, so a lower one may have been missed. With so narrow a gap in r²SCAN the bands are far from parabolic, so the band mass is rough, and so is a shallow level's depth. Only the nearest neighbours are listed, so longer bonds may be left out.", "The remaining notes are on the crystal's structure and ground state.", "The ground state's bands, in r²SCAN, touch or overlap only slightly, and that functional can close a real gap."]}, "run_times": {"this_property": ["Our DFT code, r²SCAN single point (9 atoms, 96 k-points): 9 s on 4 vCPUs (AMD EPYC).", "Our DFT code, HSE06 single point with band energies, 3 runs (9 atoms, 112 k-points): from 54 s (bands at 1 k-point) to 71 s (bands at 3 k-points) on 16 vCPUs (AMD EPYC), summing to 3.1 min.", "Our DFT code, r²SCAN single point with band energies (9 atoms, 112 k-points, bands at 4 k-points): 10 s on 4 vCPUs (AMD EPYC).", "Our DFT code, r²SCAN DFPT permittivity and Born charges with their ground state (9 atoms, 54 k-points): 4.7 min on 4 vCPUs (AMD EPYC).", "Our DFT code, r²SCAN DFPT Γ-point phonons with their ground state (9 atoms, 54 k-points): 16 min on 4 vCPUs (AMD EPYC).", "pydefect, finite-size charge corrections, 13 runs: 2 to 3 s each on 4 vCPUs (AMD EPYC), summing to 32 s.", "Its runs, timed or not, include those on the perfect crystal, and any on an element, but not those behind its hull of competing phases."]}}